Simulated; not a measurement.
{"title": "The resistivity that dilute As adds to Ru", "method": "Plane-wave PAW DFT in our DFT code, at 570 eV with a Fermi–Dirac smearing of 0.1 eV. In a small cell of 72 sites, r²SCAN relaxed each defect from one or more shaken starts with no symmetry, and the lowest end was searched for lower electronic and magnetic states in each functional but LAK, which is run without spin, and only where r²SCAN finds no moment. A moment that gains under 0.01 eV is dropped. That form, and up to two within 0.2 eV of it, were then relaxed with their symmetry held in a large cell of 216 sites at the crystal's own lattice, which chose between them. The resistivity is that of a lone defect in the infinite metal, to all orders in the large cell's self-consistent potential (on 4×4×4 k-points), and is averaged over its equivalent sites and orientations. One at.% is one defect for each 100 of the crystal's atoms. PBEsol, RPBE and LAK take the same structure, scaled to their own volume of the crystal. It's the cold, dilute limit, with no phonons, clusters or Kondo effect, and with no spin–orbit coupling unless that is named.", "our tests": "In our r²SCAN tests on about ten symmetric defects in six good metals, a denser mesh or a smearing of 0.04 eV changed the resistivity by at most 2%, and a cell of half the size by at most 4% (or 5% for one very weak scatterer). On 28 impurities' places, about twice as many fresh starts of the same kinds found nothing lower by more than about 0.01 eV, but other kinds of start often did. The functionals' spread is no bound on the error. Where H, B, C, N, O, F, P, S, Cl or Ar stands for a host atom, it was also searched from farther off that site. That found a lower form or pair at about one site in five, as their records say. Other guests had that search only in a few roomy hosts. About 600 of the searched sites also had a wider search in VASP, which led to a still lower form or pair at about 4% of them, so some of the rest probably have one too.", "lab check": "This method passed its lab check on elemental metals. The main method differed from the measured residual resistivities of 67 solutes and vacancies, in 12 elemental metals, by 30% on average, where our limit for passing is 35%. The 6 vacancies were off by a factor of 1.6 on average (5 too high), and the 12 solutes in cobalt by a factor of 1.6 on average (11 too low). The worst was a magnetic solute, too low by a factor of 4.9 in r²SCAN, but within a quarter in three other functionals. The main method differed from 6 less certain values, among them Ru's only two, by a factor of 2.3 on average. We found no measurement for Rh, Ir or a compound.", "host": {"formula": "Ru", "structure": "hcp", "space group": "P6_3/mmc (194)", "a, b and c in r²SCAN, Å": [2.705, 2.705, 4.264]}, "defects": [{"defect": "As on the Ru site", "the added resistivity in the dilute limit, in µΩ·cm per at.%, as a mean over directions": {"r²SCAN": 8.37, "PBEsol": 8.39, "RPBE": 8.48, "LAK": 8.49}, "the methods' range, as % of their mean": 1, "that resistivity along each axis, in r²SCAN": {"a": 8.83, "c": 7.44}, "that resistivity from the small cell, in r²SCAN": {"relaxed": 8.34, "with the host's atoms left on their sites": 8.17}, "the relaxed defect, in r²SCAN": {"nearest atoms' distances from it, Å (and those of their sites in the perfect crystal)": ["6 Ru at 2.67 (2.64)", "6 Ru at 2.74 (2.70)"], "largest move of a host atom, Å": 0.03, "swelling of the crystal at a fixed number of sites, Å³, from the stress": 1.4, "Bader charge, e": -0.16}, "search": {"starts": 1}}], "series": ["The resistivity of As in place of an atom in conductors for wiring", "The resistivity of foreign atoms on the Ru site of Ru"], "structures, in r²SCAN": {"crystal": {"primitive vectors, Å": [[2.7045, 0.0, 0.0], [-1.3523, 2.3422, 0.0], [0.0, 0.0, 4.2635]], "atoms, Å": ["Ru 0 1.5615 1.0659", "Ru 1.3523 0.7807 3.1976"], "supercell, in primitive vectors": [[3, -3, 0], [-3, -6, 0], [0, 0, -4]]}, "As on the Ru site": {"place in the crystal, Å": [0.0, 1.561, 1.066], "nearest atoms, from there": ["As 0 0 0", "Ru 0 1.567 -2.157", "Ru 0 1.567 2.157", "Ru 1.357 -0.784 -2.157", "Ru 1.357 -0.784 2.157", "Ru -1.357 -0.784 -2.157", "Ru -1.357 -0.784 2.157", "Ru 2.735 0.012 0", "Ru 1.378 2.363 0", "Ru -1.378 2.363 0", "Ru 1.357 -2.375 0", "Ru -1.357 -2.375 0", "Ru -2.735 0.012 0", "Ru 2.708 1.563 -2.138", "Ru 2.708 1.563 2.138", "Ru 0 -3.127 -2.138", "Ru 0 -3.127 2.138", "Ru -2.708 1.563 -2.138", "Ru -2.708 1.563 2.138", "Ru 0 0 4.255", "Ru 0 0 -4.255"]}}, "run_times": ["r²SCAN relaxation of the perfect crystal in our DFT code (2 atoms): 9 s on 8 vCPUs (AMD EPYC).", "r²SCAN relaxations from several starts, without symmetry, in our DFT code (72 atoms): 2,634 s on 16 vCPUs (Intel Xeon).", "r²SCAN search for lower electronic states in our DFT code (72 atoms): 983 s on 16 vCPUs (AMD EPYC 9R45).", "PBEsol stresses of the perfect crystal, for its volume, in our DFT code (2 atoms): 14 s on 8 vCPUs (AMD EPYC).", "PBEsol search for lower electronic states in our DFT code (72 atoms): 346 s on 16 vCPUs (Intel Xeon 6975P-C).", "RPBE stresses of the perfect crystal, for its volume, in our DFT code (2 atoms): 15 s on 8 vCPUs (AMD EPYC).", "RPBE search for lower electronic states in our DFT code (72 atoms): 446 s on 16 vCPUs (AMD EPYC 9755).", "r²SCAN relaxation in our DFT code (216 atoms): 510 s on 16 vCPUs (Intel Xeon).", "r²SCAN residual resistivity in our DFT code, in which at least one calculation stopped for want of memory: 772 s on 16 vCPUs (Intel Xeon 6975P-C).", "r²SCAN residual resistivity in our DFT code (216 atoms): 36 s on one H100.", "PBEsol residual resistivity in our DFT code, in which at least one calculation stopped for want of memory: 782 s on 16 vCPUs (Intel Xeon).", "PBEsol residual resistivity in our DFT code (216 atoms): 29 s on one H100.", "RPBE residual resistivity in our DFT code, in which at least one calculation stopped for want of memory: 529 s on 16 vCPUs (Intel Xeon).", "RPBE residual resistivity in our DFT code (216 atoms): 34 s on one H100.", "LAK stresses of the perfect crystal, for its volume, in our DFT code (2 atoms): 19 s on 8 vCPUs (AMD EPYC).", "LAK residual resistivity in our DFT code, in which at least one calculation stopped for want of memory: 290 s on 16 vCPUs (AMD EPYC).", "LAK residual resistivity in our DFT code (216 atoms): 38 s on one H100.", "r²SCAN residual resistivity in our DFT code, 2 runs (72 atoms): 142 to 178 s each on 16 vCPUs (Intel Xeon 6975P-C).", "r²SCAN single point on the perfect supercell in our DFT code, 2 runs (72 to 216 atoms): 18 to 61 s each on 16 vCPUs (AMD EPYC).", "PBEsol single point on the perfect supercell in our DFT code (216 atoms): 57 s on 16 vCPUs (AMD EPYC).", "RPBE single point on the perfect supercell in our DFT code (216 atoms): 56 s on 16 vCPUs (AMD EPYC).", "r²SCAN stresses of the perfect crystal, for its volume, in our DFT code (2 atoms): 17 s on 8 vCPUs (AMD EPYC)."]}